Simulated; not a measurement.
{"formula": "LaNiSn", "space_group": "Pnma", "property": "dilute substitutional solute", "of": {"solute": "Mg"}, "method": {"name": "r²SCAN supercell, relaxed in a fixed cell and corrected for its strain", "program": "dft", "known_error": "In pure non-magnetic metals, plain r²SCAN missed 22 measured heats of solution by 0.13 eV on average and up to 0.5, 32 changes of volume by 0.6 Å³ and up to 3.8, with transition metals' the worst, and 18 bindings with a vacancy by 0.07 eV and up to 0.2, and all three heats at saturation were 0.3 to 0.7 eV too high; no compound was checked."}, "notes": ["One atom of Mg took the place of one of Ni or Sn or La in a supercell of 48 atoms that repeats every 10.7 Å, and the atoms were relaxed in the fixed cell. Each of three unlike sites was calculated.", "The values leave out spin–orbit coupling."], "values": {"replaces": "Ni", "heat_of_solution_from_its_element_eV": 0.44, "chemical_potential_of_the_replaced_atom_for_that_heat_from_its_element_eV": -0.09, "heat_of_solution_at_saturation_eV": 0.75, "change_of_volume_Å3_per_solute_atom": 14.2}, "structure": {"cell": {"a": 7.856, "b": 4.747, "c": 7.216}, "sites": [["La", "4c", 0.0355, 0.25, 0.1859], ["Ni", "4c", 0.3293, 0.25, 0.9262], ["Sn", "4c", 0.1782, 0.25, 0.6045]], "relaxed_in": "r²SCAN", "starting_structure": "a calculated one from the Materials Project"}, "ground_state": {"method": "r²SCAN", "program": "dft", "energy_above_hull_meV_per_atom": 3, "magnetic_order": "none"}, "notes_on_the_results": {"notes": ["Its heat of solution on Ni is 0.44 eV, counted from hcp Mg (space group P6_3/mmc). That is for the growth of the host that favours the solute most, with a chemical potential, counted from the element at 0 K, of −0.09 eV for Ni, in equilibrium with solid LaNi₅ from the Materials Project, solid La₄Sn₃ (structure by analogy) and solid La₄Ni₂Sn₅ (structure by analogy). The heat would be 0.59 eV on Sn and 0.62 eV on La, in the growth that favours each. At saturation the heat on Ni is 0.75 eV, with chemical potentials, counted from the elements at 0 K, of −0.31 eV for Mg and −0.09 eV for Ni, in equilibrium with solid LaNi₅ from the Materials Project, solid La₄Sn₃ (structure by analogy), solid La₄Ni₂Sn₅ (structure by analogy) and solid MgNi₂ from the Materials Project. That heat depends on how stable solid La₄Sn₃ and solid La₄Ni₂Sn₅ really are, for which only a predicted structure was used. The higher the heat at saturation, the less dissolves.", "With the Mg on Ni, relaxing moves the nearest atoms: 4 Sn by 0.13 Å outwards on average; 3 La by 0.12 Å outwards on average. The Mg ends 0.03 Å off the site, and as nearest neighbours has 4 Sn at 2.76 to 2.85 Å and 4 La at 3.18 to 3.28 Å. By the cell's stress and the host's bulk modulus, each atom of Mg would swell the crystal by 14.2 Å³, or 63% of a mean atom's volume. For the fixed cell's strain, 0.03 eV has been taken off its energy there. For a large misfit, larger cells changed the heats by up to 0.2 eV in our three tests, and may change them by more. This state has no moments, and no run started with one on the solute.", "On Sn the Mg would change the volume by −0.6 Å³, and has 4 Ni at 2.68 to 2.80 Å and 1 La at 3.21 Å. On La it would change the volume by −9.2 Å³, and has 4 Ni at 2.81 to 3.13 Å, 6 Sn at 2.89 to 3.92 Å and 3 La at 3.69 to 3.73 Å.", "No site between the atoms was calculated. Each cell was relaxed again after the Mg had been pushed 0.3 Å off its place, so that no symmetry could hold it. That gained no more than 0.02 eV. A lower form may still have been missed. Zero-point motion and the entropy of vibrations are left out."]}, "run_times": {"this_property": ["Choice of a supercell: 3 s on 16 vCPUs (AMD EPYC).", "r²SCAN single point, 9 runs: from 19 s (12 atoms, 512 k-points) to 3.4 min (48 atoms, 128 k-points) on 16 vCPUs (AMD EPYC), summing to 14 min.", "r²SCAN relaxation in a fixed cell, 9 runs (48 atoms, 16 k-points): from 45 s (4 steps) to 68 s (6 steps) on 16 vCPUs (AMD EPYC), summing to 8.3 min.", "Together these used 5.9 vCPU-hours.", "Its runs, timed or not, include those on the perfect crystal, but not any shared ones behind its elements' energies and its competing phases."]}}